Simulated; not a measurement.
{"formula": "CeZnTl", "space_group": "P6_3/mmc", "property": "Bader charges", "method": {"name": "r²SCAN, with Bader's analysis of the density", "program": "our DFT code", "known_error": "In our tests on over 100 crystals, our DFT code's and VASP's mean charges of an element differed by 0.01 e in the median, and by about 0.3 e at most, in perchlorates, where our DFT code's match a calculation with all the electrons."}, "notes": ["A Bader charge is not an oxidation state: in a salt it's usually smaller, and in an alloy it also counts how the atoms share the space.", "Our own script averages the atoms' charges, and gives any maximum of the density on a bond between two like atoms of a non-metal or metalloid to those atoms.", "Electrons between the atoms, as in an electride, count as an atom's unless the density has a maximum there.", "The values leave out spin–orbit coupling.", "The remaining notes are on the crystal's structure and ground state.", "A real form can lie above another if it is made at high pressure or temperature. DFT can also misrank two forms, as r²SCAN puts rutile above anatase, and hcp Co above bcc.", "r²SCAN leaves the 4f electron of trivalent Ce at the Fermi level, which can make an insulator a metal. A partly filled 4f shell has several states in r²SCAN, and a calculation can end in one that is up to 0.1 eV per atom above the lowest.", "r²SCAN can give a metal moments that are too large, or that the real one lacks, and can choose the wrong order."], "caution": "The crystal's structure or ground state is in some doubt; see the notes after the results.", "values": {"mean_charges_e": {"Ce": 1.37, "Zn": -0.29, "Tl": -1.08}, "mean_basin_volumes_Å3": {"Ce": 23.6, "Zn": 20.5, "Tl": 31.4}}, "structure": {"cell": {"a": 4.762, "c": 7.686}, "sites": [["Ce", "2a", 0, 0, 0], ["Zn", "2c", "1/3", "2/3", 0.25], ["Tl", "2d", "1/3", "2/3", 0.75]], "relaxed_in": "r²SCAN", "starting_structure": "a calculated one from the Materials Project"}, "ground_state": {"method": "r²SCAN", "program": "our DFT code", "energy_above_hull_meV_per_atom": 40, "magnetic_order": "antiferromagnetic", "kind_of_order_is_decided_in_this_method": false}, "notes_on_the_results": {"notes": ["The remaining notes are on the crystal's structure and ground state.", "The crystal lies 40 meV per atom above another structure of this formula, one from OQMD in space group P6_3mc.", "The magnetic order is undecided, since the lowest states are too close to rank with confidence."]}, "run_times": {"this_property": ["Our DFT code, r²SCAN single point with Bader charges (12 atoms, 378 k-points, spin-polarised): 1.9 min on 16 vCPUs (AMD EPYC)."]}}